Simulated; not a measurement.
{"formula": "LiSr2NH2", "space_group": "Pnma", "property": "electric field gradients and quadrupole couplings", "method": {"name": "r²SCAN", "program": "dft", "known_error": "In our tests on 74 crystals, 83 quadrupole couplings of various elements lay typically 10% from the measured ones, and within 25% four times in five, though small ones can be far off."}, "notes": ["The gradients are for atoms at rest. Vzz is the tensor's principal value of largest size. A coupling is the size of eQVzz/h, for the isotope's tabulated quadrupole moment Q (Stone, IAEA, INDC(NDS)-0833, 2021). A site's number counts its element's sites in the structure's order.", "Our tests had no ²H, and no ¹⁴N in a molecule. Where water or a CH₃, NH₃ or NH₄ group turns, a measured coupling is an average, and can be far smaller.", "The remaining notes are on the crystal's structure and ground state.", "The gap in r²SCAN is typically 20 to 30% too narrow, by our tests."], "caution": "Some of these results are doubtful; see the notes after them.", "structure": {"cell": {"a": 7.23, "b": 3.797, "c": 14.646}, "sites": [["Li", "4c", 0.1199, 0.25, 0.2264], ["Sr", "4c", 0.1181, 0.25, 0.916], ["Sr", "4c", 0.1403, 0.25, 0.6043], ["N", "4c", 0.1278, 0.25, 0.0951], ["H", "4c", 0.1149, 0.25, 0.4308], ["H", "4c", 0.3575, 0.25, 0.7722]], "relaxed_in": "r²SCAN", "starting_structure": "a calculated one from the Materials Project"}, "values": {"sites": {"Li": {"Vzz_1e21_V_per_m2": 0.39, "asymmetry": 0.94, "isotope": "7Li", "quadrupole_coupling_size_MHz": 0.373, "highest_NQR_line_MHz": 0.212}, "Sr1": {"Vzz_1e21_V_per_m2": 2.7, "asymmetry": 0.75, "isotope": "87Sr", "quadrupole_coupling_size_MHz": 19.9, "highest_NQR_line_MHz": 3.16}, "Sr2": {"Vzz_1e21_V_per_m2": 8.76, "asymmetry": 0.5, "isotope": "87Sr", "quadrupole_coupling_size_MHz": 64.6, "highest_NQR_line_MHz": 10.5}, "N": {"Vzz_1e21_V_per_m2": -1.78, "asymmetry": 0.69, "Vzz_axis": "along b", "isotope": "14N", "quadrupole_coupling_size_MHz": 0.88, "highest_NQR_line_MHz": 0.811}, "H1": {"Vzz_1e21_V_per_m2": -0.043, "asymmetry": 0.01, "isotope": "2H", "quadrupole_coupling_size_MHz": 0.003, "highest_NQR_line_MHz": 0.0022}, "H2": {"Vzz_1e21_V_per_m2": 0.117, "asymmetry": 0.42, "isotope": "2H", "quadrupole_coupling_size_MHz": 0.0081, "highest_NQR_line_MHz": 0.0069}}}, "ground_state": {"method": "r²SCAN", "program": "dft", "energy_above_hull_meV_per_atom": 46, "magnetic_order": "none"}, "notes_on_the_results": {"notes": ["By Löwdin's projections, N's p orbital along the axis of Vzz holds 1.47 electrons, and the two across it 1.43 each on average. These counts move charge from anions to cations, so they compare only between sites with like neighbours, and to about 0.03 electron. In our tests an imbalance of under 0.2 electron followed the gradient poorly.", "Where the asymmetry is near 1, Vzz's sign and axis say little."]}, "run_times": {"this_property": ["r²SCAN single point with electric field gradients (24 atoms, 96 k-points): 8 s on 16 vCPUs (AMD EPYC).", "r²SCAN single point (24 atoms, 96 k-points): 9 s on 16 vCPUs (AMD EPYC).", "Together these used 4.5 vCPU-minutes."]}}